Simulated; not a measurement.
{"guest": "In", "face": "Pd(111)", "about": "In in place of Pd, from the face inwards. That bears on whether it gathers at the face of a growing film of Pd, or is buried in it.", "method": "Plane-wave PAW DFT in VASP 6.6.1, with its usual datasets at 450 eV. rev-vdW-DF2 made the structures, from the proposals of the learned potential PET-MAD. RPBE, BEEF-vdW and r²SCAN+rVV10 are single points on those, with all lengths scaled to each one's own lattice. The face is an ideal one, in a small cell with no other defect, and energies are electronic unless they say otherwise. The slab is Pd54, 11.3 Å thick with its lowest 18 atoms held, in a cell of 0.60 nm² by 24.8 Å. Its k-mesh is 3×3 for structures and 4×4 shifted for energies, which are extrapolated from a Gaussian smearing of 0.2 eV, and have a dipole correction. The slab's runs have no spin, and each state was tested for a magnet from one start in rev-vdW-DF2. Against rev-vdW-DF2's, lengths are +1.8% in RPBE, +1.8% in BEEF-vdW, -0.3% in r²SCAN+rVV10. The guest is counted from InH3 less 3/2 H2, in the gas, and the atom that it replaces from solid Pd.", "search": "One Pd atom was replaced in each of 3 of its planes. At each site, PET-MAD relaxed 32 starts up to 1.5 Å off the site, and DFT the lowest one or two that stayed within 2.4 Å of it and left the other atoms on theirs. Any structure in which whole planes of the film had slid was set aside, even if lower, since these values are for the unfaulted film. The guest may be lower between the atoms, on top of the face, or where a neighbour has filled the site, none of which is sought here, and nor is any barrier.", "known_errors": ["Our check against measurements, mostly quoted ones, had only lone atoms in pure metals, with no halogen and only two on a lattice site. It added the interstitials' zero-point energies. For the deepest H's energy against the enthalpy of solution in the bulk, in 14 cases (H), rev-vdW-DF2 was off by a mean 0.11 eV (24% of their mean size), and by 21% in the changes between them, which met our mark. The first figure is 42% in RPBE, 52% in BEEF-vdW and 23% in r²SCAN+rVV10. For the face's state against the deepest, beside the enthalpy of segregation, in 15 cases (C, S, Si and H), rev-vdW-DF2 was off by a mean 0.29 eV (23% of their mean size), and by 56% in the changes between them, which missed our mark. The first figure is 25% in RPBE, 25% in BEEF-vdW and 30% in r²SCAN+rVV10. Those on a lattice site were off by 0.70 eV (50%) and 0.75 eV (79%), against measurements that we had marked beforehand as weak.", "In random samples, the differences between a case's states and tops moved by a mean 0.01 eV (1% of their mean size) and at most 0.10 eV, in 174 cases, with two more k-points each way in rev-vdW-DF2. Lone atoms' formation energies then moved by a mean 0.01 eV (1% of their mean size) and at most 0.14 eV, in 171 cases. The Bader charges' grid wasn't tested.", "Our DFT code, a second code with its own datasets, differed on the energies between states and tops by a mean 0.02 eV (1% of their mean size) and at most 0.14 eV, in 122 cases, and in r²SCAN+rVV10 by a mean 0.02 eV (1% of their mean size) and at most 0.15 eV, in 122 cases. It didn't repeat the formation energies.", "On lattice sites, a larger slab moved those differences in rev-vdW-DF2 by a mean 0.11 eV (13% of their mean size) and at most 0.53 eV, in 18 cases, and the formation energies by a mean 0.09 eV (5% of their mean size) and at most 0.59 eV, in 20 cases.", "Between the atoms, a larger slab moved those differences in rev-vdW-DF2 by a mean 0.08 eV (4% of their mean size) and at most 0.37 eV, in 9 cases, and the formation energies by a mean 0.05 eV (4% of their mean size) and at most 0.20 eV, in 9 cases.", "With three times the starts, on the same potential, 1 of 119 states and 1 of 15 tops were new or over 0.05 eV lower."], "sites": [{"site_under_the_outermost_atoms_Å": 0.0, "the_guest_lies": "in the site", "formation_energy_eV": {"rev-vdW-DF2": -4.41, "RPBE": -3.83, "BEEF-vdW": -4.23, "r²SCAN+rVV10": -4.57, "range": "0.74 eV, 17% of their mean size", "signs": "agree"}, "energy_over_that_at_4.5_Å_eV": {"rev-vdW-DF2": -0.38, "RPBE": -0.24, "BEEF-vdW": -0.23, "r²SCAN+rVV10": -0.34, "range": "0.15 eV, 50% of their mean size", "signs": "agree"}, "in_rev-vdW-DF2": {"move_off_the_site_Å": 0.16, "height_over_the_clean_face's_outermost_atoms_Å": 0.15, "nearest_neighbours_Å": {"Pd": [2.77, 2.77, 2.77, 2.77, 2.77, 2.77, 2.88, 2.88, 2.88]}, "bader_charge_e": 0.7, "largest_move_of_a_film_atom_Å": 0.03, "it_and_its_neighbours_Å": "In 0.00 0.00 0.15; Pd 1.39 -2.40 0.02; Pd -1.39 -2.40 0.02; Pd 2.77 0.00 0.02; Pd -2.77 0.00 0.02; Pd 1.38 2.40 0.02; Pd -1.38 2.40 0.02; Pd 0.00 -1.60 -2.24; Pd 1.38 0.80 -2.24; Pd -1.38 0.80 -2.24"}}, {"site_under_the_outermost_atoms_Å": 2.3, "the_guest_lies": "in the site", "formation_energy_eV": {"rev-vdW-DF2": -4.19, "RPBE": -3.74, "BEEF-vdW": -4.14, "r²SCAN+rVV10": -4.39, "range": "0.65 eV, 16% of their mean size", "signs": "agree"}, "energy_over_that_at_4.5_Å_eV": {"rev-vdW-DF2": -0.16, "RPBE": -0.15, "BEEF-vdW": -0.14, "r²SCAN+rVV10": -0.17, "range": "0.03 eV, 19% of their mean size", "signs": "agree"}, "in_rev-vdW-DF2": {"move_off_the_site_Å": 0.09, "height_over_the_clean_face's_outermost_atoms_Å": -2.17, "nearest_neighbours_Å": {"Pd": [2.77, 2.77, 2.77, 2.77, 2.77, 2.77, 2.77, 2.77, 2.77, 2.83, 2.83, 2.83]}, "bader_charge_e": 0.86, "largest_move_of_a_film_atom_Å": 0.08, "it_and_its_neighbours_Å": "In 0.00 0.00 -2.17; Pd 1.39 -0.80 0.08; Pd -1.39 -0.80 0.08; Pd 0.00 1.61 0.08; Pd 1.39 -2.40 -2.24; Pd -1.38 2.40 -2.24; Pd -2.77 0.00 -2.24; Pd -1.39 -2.40 -2.24; Pd 1.38 2.40 -2.24; Pd 2.77 0.00 -2.24; Pd 0.00 -1.60 -4.50; Pd 1.38 0.80 -4.50; Pd -1.38 0.80 -4.50"}}, {"site_under_the_outermost_atoms_Å": 4.5, "the_guest_lies": "in the site", "formation_energy_eV": {"rev-vdW-DF2": -4.03, "RPBE": -3.6, "BEEF-vdW": -4.0, "r²SCAN+rVV10": -4.22, "range": "0.62 eV, 16% of their mean size", "signs": "agree"}, "in_rev-vdW-DF2": {"move_off_the_site_Å": 0.03, "height_over_the_clean_face's_outermost_atoms_Å": -4.48, "nearest_neighbours_Å": {"Pd": [2.77, 2.77, 2.77, 2.77, 2.77, 2.77, 2.78, 2.78, 2.78, 2.79, 2.79, 2.79]}, "bader_charge_e": 0.83, "largest_move_of_a_film_atom_Å": 0.07, "it_and_its_neighbours_Å": "In 0.00 0.00 -4.48; Pd -1.39 2.40 -4.49; Pd 1.39 2.40 -4.49; Pd -2.77 0.00 -4.49; Pd 2.77 0.00 -4.49; Pd 1.39 -2.40 -4.48; Pd -1.39 -2.40 -4.49; Pd 0.00 1.61 -2.21; Pd -1.39 -0.80 -2.21; Pd 1.39 -0.80 -2.21; Pd -1.39 0.80 -6.76; Pd 1.39 0.80 -6.76; Pd 0.00 -1.60 -6.76"}}], "run_times": ["rev-vdW-DF2 single points on a crystal at several volumes in VASP (1 atoms): 374 s on 16 vCPUs (AMD EPYC).", "RPBE single points on a crystal at several volumes in VASP (1 atoms): 25 s on 16 vCPUs (AMD EPYC).", "BEEF-vdW single points on a crystal at several volumes in VASP (1 atoms): 225 s on 16 vCPUs (Intel Xeon).", "r²SCAN+rVV10 single points on a crystal at several volumes in VASP (1 atoms): 84 s on 16 vCPUs (AMD EPYC).", "a search with the learned potential PET-MAD, 4 runs (54 atoms): 36 to 111 s each on 16 vCPUs (AMD EPYC, Intel Xeon).", "rev-vdW-DF2 relaxation of a slab in VASP, with the learned potential PET-MAD choosing the steps, 5 runs (54 atoms): 509 to 816 s each on 16 vCPUs (AMD EPYC, Intel Xeon).", "rev-vdW-DF2 single point on a slab in VASP, with Bader's charges by critic2, 4 runs (54 atoms): 499 to 1,090 s each on 16 vCPUs (AMD EPYC, Intel Xeon).", "RPBE, BEEF-vdW and r²SCAN+rVV10 single points on a slab in VASP, 4 runs (54 atoms): 1,892 to 5,219 s each on 16 vCPUs (AMD EPYC, Intel Xeon).", "rev-vdW-DF2 test for spin in VASP, 4 runs (54 atoms): 1,573 to 3,245 s each on 16 vCPUs (AMD EPYC).", "rev-vdW-DF2 relaxation of a molecule, and its single points in four functionals, in VASP, 2 runs (2 to 4 atoms): 132 to 344 s each on 16 vCPUs (AMD EPYC)."]}